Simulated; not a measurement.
{"formula": "MgFe6Ge4", "space_group": "R-3m", "property": "Bader charges", "method": {"name": "r²SCAN, with Bader's analysis of the density", "program": "our DFT code", "known_error": "In our tests on over 100 crystals, our DFT code's and VASP's mean charges of an element differed by 0.01 e in the median, and by about 0.3 e at most, in perchlorates, where our DFT code's match a calculation with all the electrons."}, "notes": ["A Bader charge is not an oxidation state: in a salt it's usually smaller, and in an alloy it also counts how the atoms share the space.", "Our own script averages the atoms' charges, and gives any maximum of the density on a bond between two like atoms of a non-metal or metalloid to those atoms.", "Electrons between the atoms, as in an electride, count as an atom's unless the density has a maximum there.", "The remaining notes are on the crystal's structure and ground state.", "r²SCAN puts the magnetic metals Cr, Fe and Co too low in energy beside many of their compounds, so one that has been made can seem unstable, most of all where that element is among its competing phases.", "r²SCAN can give a metal moments that are too large, or that the real one lacks, and can choose the wrong order."], "structure": {"cell": {"a": 5.091, "c": 19.932}, "sites": [["Mg", "3a", 0, 0, 0], ["Fe", "18h", 0.1625, 0.8375, 0.4361], ["Ge", "6c", 0, 0, 0.1306], ["Ge", "6c", 0, 0, 0.333]], "relaxed_in": "r²SCAN", "starting_structure": "a calculated one from the Open Quantum Materials Database"}, "values": {"mean_charges_e": {"Mg": 1.65, "Fe": 0.2, "Ge": -0.71}, "mean_basin_volumes_Å3": {"Mg": 5.7, "Fe": 11.8, "Ge": 18.1}}, "ground_state": {"method": "r²SCAN", "program": "our DFT code", "energy_above_hull_meV_per_atom": 50, "magnetic_order": "antiferromagnetic"}, "run_times": {"this_property": ["Our DFT code, r²SCAN single point with Bader charges (22 atoms, 392 k-points, spin-polarised): 53 s on 16 vCPUs (AMD EPYC)."]}}